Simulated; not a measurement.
{"material": "amorphous Sc₂O₃ on GaN", "family": "amorphous insulators on GaN and silicon carbide", "design": {"channel": "GaN", "host": "Sc", "guest": null, "share": 0.3, "nitrogen": 0}, "what": "one periodic stack of amorphous Sc₂O₃ and GaN(0001), with two interfaces", "formula": "Ga120Sc44H18N120O75", "method": "Quenched from the melt with the learned potential PET-MAD, and partly relaxed in r²SCAN with the channel's inner planes held. The barriers use this stack's line-up, HSE06 edges for the channel, and dielectric-dependent PBE0 edges for the vibrating glass. The channel is two mirrored halves, whose backs are capped with hydrogen and face each other across a gap.", "check_against_measurements": {"summary": "Barriers for holes were compared with 18 photoemission values from three groups, mostly of simple oxides on GaN. A change of insulator within one group's values was 0.63 eV off, against 1.03 eV for predicting no change, but among the metal oxides alone it was hardly better than predicting no change. Barriers for electrons failed the same check (1.6 eV off, no better than no change), and oxynitrides, the interface's own dipole and the other properties are unchecked.", "properties": {"barrier for holes": {"bar": "missed, with an error in a change of 0.63 eV, where 0.5 was allowed and predicting no change gives 1.03", "least_change_taken_as_resolved": "0.65 eV"}}, "failed": {"barrier for electrons": "an error in a change of 1.63 eV, against a bar of 0.50 and 1.60 for predicting no change"}}, "caveats": ["The hybrid's gaps of these glasses can miss those of real films by about 2 eV either way. Silica's is 9.9 eV against a measured 8.9 (Afanas'ev and Stesmans, 2000), and MgO's barriers on GaN are 2.3 eV for holes and 0.1 for electrons, against a measured 1.2 and 2.8 (Supardan and colleagues, 2019)."], "caution": "Some of these results are doubtful; see the notes after them.", "quench_ps": 13.8, "barriers_ev": {"electrons": 1.422, "holes": 1.201}, "r2scan_gap_at_one_k_point_ev": 2.429, "largest_force_left_ev_angstrom": 0.094, "structure_from_learned_potential": {"lattice_angstrom": [[9.567, 5.524, 0.0], [-9.567, 5.524, 0.0], [0.0, 0.0, 44.35]], "sites_fractional": [["Ga", 0.9963, 0.5033, 0.6332], ["Ga", 0.1623, 0.8372, 0.6326], ["Ga", 0.9955, 0.003, 0.6317], ["Ga", 0.1625, 0.3386, 0.6309], ["Ga", 0.3281, 0.6698, 0.633], ["Ga", 0.3305, 0.1702, 0.632], ["Ga", 0.4985, 0.5052, 0.6317], ["Ga", 0.6635, 0.8372, 0.6331], ["Ga", 0.496, 0.0038, 0.6325], ["Ga", 0.6627, 0.3379, 0.633], ["Ga", 0.8291, 0.6708, 0.6341], ["Ga", 0.8281, 0.1701, 0.6322], ["N", 0.1613, 0.6697, 0.6182], ["N", 0.3305, 0.0039, 0.6179], ["N", 0.1637, 0.1705, 0.6181], ["N", 0.3308, 0.5046, 0.6181], ["N", 0.496, 0.8361, 0.6187], ["N", 0.4971, 0.3362, 0.6179], ["N", 0.6642, 0.6716, 0.6181], ["N", 0.8298, 0.0042, 0.6179], ["N", 0.6623, 0.1707, 0.6184], ["N", 0.8297, 0.504, 0.6191], ["N", 0.9951, 0.8355, 0.6184], ["N", 0.9952, 0.3361, 0.6178], ["Ga", 0.1659, 0.667, 0.5743], ["Ga", 0.3331, 0.0004, 0.574], ["Ga", 0.1663, 0.1669, 0.5739], ["Ga", 0.3333, 0.501, 0.574], ["Ga", 0.4996, 0.8336, 0.5745], ["Ga", 0.4999, 0.3336, 0.574], ["Ga", 0.6669, 0.6676, 0.5742], ["Ga", 0.8327, 0.0004, 0.574], ["Ga", 0.666, 0.1673, 0.5742], ["Ga", 0.833, 0.5007, 0.5747], ["Ga", 0.9991, 0.833, 0.5743], ["Ga", 0.9991, 0.3338, 0.5739], ["N", 0.0, 0.5, 0.5597], ["N", 0.1667, 0.8333, 0.5597], ["N", 0.0, 0.0, 0.5597], ["N", 0.1667, 0.3333, 0.5597], ["N", 0.3333, 0.6667, 0.5597], ["N", 0.3333, 0.1667, 0.5597], ["N", 0.5, 0.5, 0.5597], ["N", 0.6667, 0.8333, 0.5597], ["N", 0.5, 0.0, 0.5597], ["N", 0.6667, 0.3333, 0.5597], ["N", 0.8333, 0.6667, 0.5597], ["N", 0.8333, 0.1667, 0.5597], ["Ga", 0.0, 0.5, 0.5155], ["Ga", 0.1667, 0.8333, 0.5155], ["Ga", 0.0, 0.0, 0.5155], ["Ga", 0.1667, 0.3333, 0.5155], ["Ga", 0.3333, 0.6667, 0.5155], ["Ga", 0.3333, 0.1667, 0.5155], ["Ga", 0.5, 0.5, 0.5155], ["Ga", 0.6667, 0.8333, 0.5155], ["Ga", 0.5, 0.0, 0.5155], ["Ga", 0.6667, 0.3333, 0.5155], ["Ga", 0.8333, 0.6667, 0.5155], ["Ga", 0.8333, 0.1667, 0.5155], ["N", 0.1667, 0.6667, 0.5011], ["N", 0.3333, 1.0, 0.5011], ["N", 0.1667, 0.1667, 0.5011], ["N", 0.3333, 0.5, 0.5011], ["N", 0.5, 0.8333, 0.5011], ["N", 0.5, 0.3333, 0.5011], ["N", 0.6667, 0.6667, 0.5011], ["N", 0.8333, 1.0, 0.5011], ["N", 0.6667, 0.1667, 0.5011], ["N", 0.8333, 0.5, 0.5011], ["N", 0.0, 0.8333, 0.5011], ["N", 1.0, 0.3333, 0.5011], ["Ga", 0.1667, 0.6667, 0.457], ["Ga", 0.3333, 1.0, 0.457], ["Ga", 0.1667, 0.1667, 0.457], ["Ga", 0.3333, 0.5, 0.457], ["Ga", 0.5, 0.8333, 0.457], ["Ga", 0.5, 0.3333, 0.457], ["Ga", 0.6667, 0.6667, 0.457], ["Ga", 0.8333, 1.0, 0.457], ["Ga", 0.6667, 0.1667, 0.457], ["Ga", 0.8333, 0.5, 0.457], ["Ga", 0.0, 0.8333, 0.457], ["Ga", 1.0, 0.3333, 0.457], ["N", 0.0, 0.5, 0.4425], ["N", 0.1667, 0.8333, 0.4425], ["N", 0.0, 0.0, 0.4425], ["N", 0.1667, 0.3333, 0.4425], ["N", 0.3333, 0.6667, 0.4425], ["N", 0.3333, 0.1667, 0.4425], ["N", 0.5, 0.5, 0.4425], ["N", 0.6667, 0.8333, 0.4425], ["N", 0.5, 0.0, 0.4425], ["N", 0.6667, 0.3333, 0.4425], ["N", 0.8333, 0.6667, 0.4425], ["N", 0.8333, 0.1667, 0.4425], ["Ga", 0.0, 0.5, 0.3984], ["Ga", 0.1667, 0.8333, 0.3984], ["Ga", 0.0, 0.0, 0.3984], ["Ga", 0.1667, 0.3333, 0.3984], ["Ga", 0.3333, 0.6667, 0.3984], ["Ga", 0.3333, 0.1667, 0.3984], ["Ga", 0.5, 0.5, 0.3984], ["Ga", 0.6667, 0.8333, 0.3984], ["Ga", 0.5, 0.0, 0.3984], ["Ga", 0.6667, 0.3333, 0.3984], ["Ga", 0.8333, 0.6667, 0.3984], ["Ga", 0.8333, 0.1667, 0.3984], ["N", 0.1667, 0.6667, 0.384], ["N", 0.3333, 1.0, 0.384], ["N", 0.1667, 0.1667, 0.384], ["N", 0.3333, 0.5, 0.384], ["N", 0.5, 0.8333, 0.384], ["N", 0.5, 0.3333, 0.384], ["N", 0.6667, 0.6667, 0.384], ["N", 0.8333, 1.0, 0.384], ["N", 0.6667, 0.1667, 0.384], ["N", 0.8333, 0.5, 0.384], ["N", 0.0, 0.8333, 0.384], ["N", 1.0, 0.3333, 0.384], ["H", 0.3333, 1.0, 0.361], ["H", 0.1667, 0.1667, 0.361], ["H", 0.3333, 0.5, 0.361], ["H", 0.5, 0.8333, 0.361], ["H", 0.6667, 0.6667, 0.361], ["H", 0.6667, 0.1667, 0.361], ["H", 0.8333, 0.5, 0.361], ["H", 0.0, 0.8333, 0.361], ["H", 1.0, 0.3333, 0.361], ["Ga", 0.0072, 0.501, 0.0006], ["Ga", 0.1755, 0.8361, 0.0001], ["Ga", 0.0071, 0.0012, 0.0002], ["Ga", 0.1735, 0.3362, 0.9996], ["Ga", 0.3404, 0.6671, 0.9988], ["Ga", 0.3426, 0.1686, 0.0001], ["Ga", 0.5051, 0.4992, 0.9999], ["Ga", 0.674, 0.8354, 0.0018], ["Ga", 0.5081, 0.0011, 0.0018], ["Ga", 0.6738, 0.3358, 0.9983], ["Ga", 0.8429, 0.668, 0.0014], ["Ga", 0.8418, 0.1706, 0.9992], ["N", 0.1744, 0.6688, 0.0139], ["N", 0.3404, 0.0025, 0.0151], ["N", 0.174, 0.1688, 0.0137], ["N", 0.3395, 0.5007, 0.0143], ["N", 0.5056, 0.8324, 0.0152], ["N", 0.5072, 0.3348, 0.0144], ["N", 0.6729, 0.6663, 0.0143], ["N", 0.8408, 0.0032, 0.0146], ["N", 0.6751, 0.1705, 0.0139], ["N", 0.8394, 0.5004, 0.0148], ["N", 0.0076, 0.8357, 0.0149], ["N", 0.0074, 0.3344, 0.0148], ["Ga", 0.1679, 0.667, 0.0582], ["Ga", 0.334, 0.0004, 0.0587], ["Ga", 0.1678, 0.1671, 0.0582], ["Ga", 0.3338, 0.5, 0.0583], ["Ga", 0.5001, 0.8326, 0.0588], ["Ga", 0.5012, 0.3337, 0.0583], ["Ga", 0.6671, 0.6663, 0.0585], ["Ga", 0.8346, 0.0011, 0.0586], ["Ga", 0.6682, 0.168, 0.0581], ["Ga", 0.8339, 0.4996, 0.0585], ["Ga", 0.001, 0.8339, 0.0587], ["Ga", 0.001, 0.3332, 0.0585], ["N", 0.0, 0.5, 0.073], ["N", 0.1667, 0.8333, 0.073], ["N", 0.0, 0.0, 0.073], ["N", 0.1667, 0.3333, 0.073], ["N", 0.3333, 0.6667, 0.073], ["N", 0.3333, 0.1667, 0.073], ["N", 0.5, 0.5, 0.073], ["N", 0.6667, 0.8333, 0.073], ["N", 0.5, 0.0, 0.073], ["N", 0.6667, 0.3333, 0.073], ["N", 0.8333, 0.6667, 0.073], ["N", 0.8333, 0.1667, 0.073], ["Ga", 0.0, 0.5, 0.1171], ["Ga", 0.1667, 0.8333, 0.1171], ["Ga", 0.0, 0.0, 0.1171], ["Ga", 0.1667, 0.3333, 0.1171], ["Ga", 0.3333, 0.6667, 0.1171], ["Ga", 0.3333, 0.1667, 0.1171], ["Ga", 0.5, 0.5, 0.1171], ["Ga", 0.6667, 0.8333, 0.1171], ["Ga", 0.5, 0.0, 0.1171], ["Ga", 0.6667, 0.3333, 0.1171], ["Ga", 0.8333, 0.6667, 0.1171], ["Ga", 0.8333, 0.1667, 0.1171], ["N", 0.1667, 0.6667, 0.1316], ["N", 0.3333, 1.0, 0.1316], ["N", 0.1667, 0.1667, 0.1316], ["N", 0.3333, 0.5, 0.1316], ["N", 0.5, 0.8333, 0.1316], ["N", 0.5, 0.3333, 0.1316], ["N", 0.6667, 0.6667, 0.1316], ["N", 0.8333, 1.0, 0.1316], ["N", 0.6667, 0.1667, 0.1316], ["N", 0.8333, 0.5, 0.1316], ["N", 0.0, 0.8333, 0.1316], ["N", 1.0, 0.3333, 0.1316], ["Ga", 0.1667, 0.6667, 0.1757], ["Ga", 0.3333, 1.0, 0.1757], ["Ga", 0.1667, 0.1667, 0.1757], ["Ga", 0.3333, 0.5, 0.1757], ["Ga", 0.5, 0.8333, 0.1757], ["Ga", 0.5, 0.3333, 0.1757], ["Ga", 0.6667, 0.6667, 0.1757], ["Ga", 0.8333, 1.0, 0.1757], ["Ga", 0.6667, 0.1667, 0.1757], ["Ga", 0.8333, 0.5, 0.1757], ["Ga", 0.0, 0.8333, 0.1757], ["Ga", 1.0, 0.3333, 0.1757], ["N", 0.0, 0.5, 0.1901], ["N", 0.1667, 0.8333, 0.1901], ["N", 0.0, 0.0, 0.1901], ["N", 0.1667, 0.3333, 0.1901], ["N", 0.3333, 0.6667, 0.1901], ["N", 0.3333, 0.1667, 0.1901], ["N", 0.5, 0.5, 0.1901], ["N", 0.6667, 0.8333, 0.1901], ["N", 0.5, 0.0, 0.1901], ["N", 0.6667, 0.3333, 0.1901], ["N", 0.8333, 0.6667, 0.1901], ["N", 0.8333, 0.1667, 0.1901], ["Ga", 0.0, 0.5, 0.2342], ["Ga", 0.1667, 0.8333, 0.2342], ["Ga", 0.0, 0.0, 0.2342], ["Ga", 0.1667, 0.3333, 0.2342], ["Ga", 0.3333, 0.6667, 0.2342], ["Ga", 0.3333, 0.1667, 0.2342], ["Ga", 0.5, 0.5, 0.2342], ["Ga", 0.6667, 0.8333, 0.2342], ["Ga", 0.5, 0.0, 0.2342], ["Ga", 0.6667, 0.3333, 0.2342], ["Ga", 0.8333, 0.6667, 0.2342], ["Ga", 0.8333, 0.1667, 0.2342], ["N", 0.1667, 0.6667, 0.2487], ["N", 0.3333, 1.0, 0.2487], ["N", 0.1667, 0.1667, 0.2487], ["N", 0.3333, 0.5, 0.2487], ["N", 0.5, 0.8333, 0.2487], ["N", 0.5, 0.3333, 0.2487], ["N", 0.6667, 0.6667, 0.2487], ["N", 0.8333, 1.0, 0.2487], ["N", 0.6667, 0.1667, 0.2487], ["N", 0.8333, 0.5, 0.2487], ["N", 0.0, 0.8333, 0.2487], ["N", 1.0, 0.3333, 0.2487], ["H", 0.3333, 1.0, 0.2717], ["H", 0.1667, 0.1667, 0.2717], ["H", 0.3333, 0.5, 0.2717], ["H", 0.5, 0.8333, 0.2717], ["H", 0.6667, 0.6667, 0.2717], ["H", 0.6667, 0.1667, 0.2717], ["H", 0.8333, 0.5, 0.2717], ["H", 0.0, 0.8333, 0.2717], ["H", 1.0, 0.3333, 0.2717], ["O", 0.8382, 0.0187, 0.7233], ["Sc", 0.1572, 0.517, 0.7009], ["Sc", 0.8504, 0.3919, 0.8339], ["O", 0.1734, 0.8655, 0.6736], ["O", 0.4732, 0.8563, 0.7277], ["O", 0.7963, 0.6299, 0.7778], ["O", 0.6239, 0.0226, 0.801], ["O", 0.7182, 0.2072, 0.8519], ["O", 0.6897, 0.967, 0.9068], ["O", 0.8012, 0.4886, 0.7297], ["O", 0.1582, 0.3469, 0.6735], ["Sc", 0.4568, 0.8369, 0.8213], ["O", 0.8464, 0.8313, 0.9088], ["Sc", 0.7066, 0.1463, 0.7662], ["O", 0.5025, 0.984, 0.9609], ["O", 0.1864, 0.4787, 0.9012], ["O", 0.9956, 0.6802, 0.9027], ["O", 0.4876, 0.1594, 0.9029], ["O", 0.6995, 0.5177, 0.9094], ["Sc", 0.3513, 0.5065, 0.9292], ["Sc", 0.0086, 0.0733, 0.7581], ["O", 0.2568, 0.7127, 0.8466], ["O", 0.185, 0.8547, 0.9586], ["O", 0.989, 0.4872, 0.6748], ["Sc", 0.0263, 0.8335, 0.9335], ["Sc", 0.1813, 0.1574, 0.818], ["O", 0.3009, 0.483, 0.73], ["Sc", 0.0079, 0.9954, 0.8749], ["O", 0.9993, 0.9982, 0.798], ["Sc", 0.6829, 0.4205, 0.7755], ["O", 0.515, 0.4999, 0.9575], ["O", 0.6662, 0.3948, 0.8219], ["O", 0.1482, 0.9975, 0.8469], ["Sc", 0.4932, 0.1818, 0.7012], ["O", 0.6617, 0.1706, 0.7222], ["O", 0.6747, 0.6808, 0.7274], ["Sc", 0.8182, 0.8383, 0.7009], ["Sc", 0.8558, 0.4986, 0.9328], ["O", 0.8683, 0.1741, 0.9578], ["O", 0.1543, 0.1806, 0.7221], ["O", 0.9868, 0.3396, 0.7254], ["O", 0.0641, 0.7856, 0.7837], ["O", 0.1671, 0.6824, 0.7262], ["O", 0.6275, 0.8988, 0.8495], ["Sc", 0.6568, 0.521, 0.7014], ["O", 0.1842, 0.3424, 0.9571], ["O", 0.9461, 0.6132, 0.8409], ["O", 0.0427, 0.4325, 0.8456], ["O", 0.5413, 0.1874, 0.7759], ["Sc", 0.0257, 0.3624, 0.7716], ["O", 0.0162, 0.0018, 0.9579], ["Sc", 0.3168, 0.8367, 0.6982], ["O", 0.9157, 0.4056, 0.9026], ["Sc", 0.0137, 0.3451, 0.932], ["Sc", 0.1039, 0.5886, 0.878], ["O", 0.6765, 0.8607, 0.6743], ["O", 0.0254, 0.1633, 0.907], ["O", 0.4931, 0.0101, 0.675], ["Sc", 0.3331, 0.6962, 0.7578], ["O", 0.3568, 0.1727, 0.9577], ["O", 0.4098, 0.8918, 0.9059], ["Sc", 0.8078, 0.0124, 0.8158], ["Sc", 0.9725, 0.6919, 0.7453], ["Sc", 0.5234, 0.3326, 0.9278], ["O", 0.2791, 0.3541, 0.8401], ["Sc", 0.1381, 0.6893, 0.8111], ["O", 0.8315, 0.349, 0.7867], ["O", 0.3628, 0.6624, 0.9577], ["O", 0.4959, 0.4961, 0.6731], ["O", 0.8221, 0.1757, 0.6744], ["O", 0.175, 0.0065, 0.9074], ["O", 0.1442, 0.5614, 0.7812], ["O", 0.1467, 0.2802, 0.7804], ["O", 0.2686, 0.1405, 0.778], ["O", 0.861, 0.8259, 0.8523], ["Sc", 0.1924, 0.1778, 0.9337], ["O", 0.3489, 0.3335, 0.9106], ["Sc", 0.1554, 0.0077, 0.699], ["Sc", 0.6204, 0.6717, 0.7716], ["O", 0.5322, 0.6756, 0.9109], ["Sc", 0.3279, 0.3365, 0.7596], ["Sc", 0.5926, 0.0433, 0.8808], ["O", 0.5064, 0.4573, 0.7852], ["Sc", 0.1231, 0.3268, 0.8654], ["O", 0.444, 0.9978, 0.8474], ["Sc", 0.342, 0.019, 0.7678], ["Sc", 0.908, 0.7938, 0.8078], ["Sc", 0.6648, 0.7815, 0.8756], ["Sc", 0.6846, 0.6651, 0.9377], ["O", 0.8097, 0.6758, 0.6755], ["O", 0.8805, 0.1411, 0.7782], ["O", 0.3287, 0.1794, 0.6746], ["Sc", 0.3262, 0.0608, 0.8692], ["O", 0.3026, 0.6715, 0.6741], ["Sc", 0.9863, 0.1784, 0.6964], ["O", 0.9947, 0.8751, 0.7288], ["O", 0.6797, 0.3531, 0.957], ["O", 0.6239, 0.5956, 0.8566], ["Sc", 0.8272, 0.3527, 0.7009], ["Sc", 0.5613, 0.1727, 0.8225], ["Sc", 0.3632, 0.0001, 0.9355], ["O", 0.9947, 0.0112, 0.674], ["O", 0.6581, 0.3429, 0.6759], ["Sc", 0.5123, 0.8345, 0.9347], ["O", 0.4069, 0.2121, 0.8381], ["O", 0.3271, 0.8453, 0.7881], ["Sc", 0.492, 0.4259, 0.8331], ["O", 0.9994, 0.4843, 0.9595], ["O", 0.746, 0.8293, 0.7965], ["O", 0.4747, 0.3421, 0.7242], ["O", 0.3242, 0.0145, 0.7231], ["O", 0.9956, 0.1333, 0.846], ["Sc", 0.8488, 0.01, 0.9348], ["Sc", 0.3294, 0.3595, 0.6956], ["Sc", 0.6435, 0.9883, 0.701], ["O", 0.859, 0.675, 0.9591], ["O", 0.4618, 0.6976, 0.7886], ["O", 0.6891, 0.8391, 0.9598], ["Sc", 0.8273, 0.6411, 0.8728]]}, "structure_after_r2scan": {"lattice_angstrom": [[9.567, 5.524, 0.0], [-9.567, 5.524, 0.0], [0.0, 0.0, 44.35]], "sites_fractional": [["Ga", 0.9948, 0.5006, 0.6334], ["Ga", 0.1609, 0.8346, 0.6325], ["Ga", 0.9941, 0.0003, 0.6318], ["Ga", 0.1608, 0.3357, 0.6311], ["Ga", 0.3265, 0.6671, 0.6331], ["Ga", 0.3291, 0.1675, 0.6323], ["Ga", 0.4968, 0.5023, 0.6317], ["Ga", 0.6621, 0.8348, 0.6329], ["Ga", 0.4944, 0.0009, 0.6326], ["Ga", 0.661, 0.3348, 0.6331], ["Ga", 0.8274, 0.6678, 0.634], ["Ga", 0.8271, 0.1677, 0.6323], ["N", 0.16, 0.6673, 0.6182], ["N", 0.3293, 0.0015, 0.6179], ["N", 0.1626, 0.168, 0.6182], ["N", 0.3292, 0.5021, 0.6181], ["N", 0.4945, 0.8338, 0.6187], ["N", 0.4958, 0.3337, 0.6179], ["N", 0.6627, 0.669, 0.6181], ["N", 0.8288, 0.002, 0.6178], ["N", 0.661, 0.1682, 0.6185], ["N", 0.8282, 0.5013, 0.6191], ["N", 0.9937, 0.8332, 0.6184], ["N", 0.9941, 0.3339, 0.6177], ["Ga", 0.1656, 0.6666, 0.5744], ["Ga", 0.333, 0.0002, 0.5741], ["Ga", 0.1663, 0.1668, 0.5741], ["Ga", 0.3331, 0.5007, 0.5741], ["Ga", 0.4993, 0.8333, 0.5745], ["Ga", 0.4997, 0.3332, 0.5741], ["Ga", 0.6667, 0.6673, 0.5743], ["Ga", 0.8327, 0.0003, 0.5741], ["Ga", 0.6659, 0.167, 0.5743], ["Ga", 0.8328, 0.5004, 0.5747], ["Ga", 0.999, 0.8328, 0.5743], ["Ga", 0.999, 0.3335, 0.574], ["N", 0.0, 0.5, 0.5597], ["N", 0.1667, 0.8333, 0.5597], ["N", 0.0, 0.0, 0.5597], ["N", 0.1667, 0.3333, 0.5597], ["N", 0.3333, 0.6667, 0.5597], ["N", 0.3333, 0.1667, 0.5597], ["N", 0.5, 0.5, 0.5597], ["N", 0.6667, 0.8333, 0.5597], ["N", 0.5, 0.0, 0.5597], ["N", 0.6667, 0.3333, 0.5597], ["N", 0.8333, 0.6667, 0.5597], ["N", 0.8333, 0.1667, 0.5597], ["Ga", 0.0, 0.5, 0.5155], ["Ga", 0.1667, 0.8333, 0.5155], ["Ga", 0.0, 0.0, 0.5155], ["Ga", 0.1667, 0.3333, 0.5155], ["Ga", 0.3333, 0.6667, 0.5155], ["Ga", 0.3333, 0.1667, 0.5155], ["Ga", 0.5, 0.5, 0.5155], ["Ga", 0.6667, 0.8333, 0.5155], ["Ga", 0.5, 0.0, 0.5155], ["Ga", 0.6667, 0.3333, 0.5155], ["Ga", 0.8333, 0.6667, 0.5155], ["Ga", 0.8333, 0.1667, 0.5155], ["N", 0.1667, 0.6667, 0.5011], ["N", 0.3333, 1.0, 0.5011], ["N", 0.1667, 0.1667, 0.5011], ["N", 0.3333, 0.5, 0.5011], ["N", 0.5, 0.8333, 0.5011], ["N", 0.5, 0.3333, 0.5011], ["N", 0.6667, 0.6667, 0.5011], ["N", 0.8333, 1.0, 0.5011], ["N", 0.6667, 0.1667, 0.5011], ["N", 0.8333, 0.5, 0.5011], ["N", 0.0, 0.8333, 0.5011], ["N", 1.0, 0.3333, 0.5011], ["Ga", 0.1667, 0.6667, 0.457], ["Ga", 0.3333, 1.0, 0.457], ["Ga", 0.1667, 0.1667, 0.457], ["Ga", 0.3333, 0.5, 0.457], ["Ga", 0.5, 0.8333, 0.457], ["Ga", 0.5, 0.3333, 0.457], ["Ga", 0.6667, 0.6667, 0.457], ["Ga", 0.8333, 1.0, 0.457], ["Ga", 0.6667, 0.1667, 0.457], ["Ga", 0.8333, 0.5, 0.457], ["Ga", 0.0, 0.8333, 0.457], ["Ga", 1.0, 0.3333, 0.457], ["N", 0.0, 0.5, 0.4425], ["N", 0.1667, 0.8333, 0.4425], ["N", 0.0, 0.0, 0.4425], ["N", 0.1667, 0.3333, 0.4425], ["N", 0.3333, 0.6667, 0.4425], ["N", 0.3333, 0.1667, 0.4425], ["N", 0.5, 0.5, 0.4425], ["N", 0.6667, 0.8333, 0.4425], ["N", 0.5, 0.0, 0.4425], ["N", 0.6667, 0.3333, 0.4425], ["N", 0.8333, 0.6667, 0.4425], ["N", 0.8333, 0.1667, 0.4425], ["Ga", 0.0, 0.5, 0.3984], ["Ga", 0.1667, 0.8333, 0.3984], ["Ga", 0.0, 0.0, 0.3984], ["Ga", 0.1667, 0.3333, 0.3984], ["Ga", 0.3333, 0.6667, 0.3984], ["Ga", 0.3333, 0.1667, 0.3984], ["Ga", 0.5, 0.5, 0.3984], ["Ga", 0.6667, 0.8333, 0.3984], ["Ga", 0.5, 0.0, 0.3984], ["Ga", 0.6667, 0.3333, 0.3984], ["Ga", 0.8333, 0.6667, 0.3984], ["Ga", 0.8333, 0.1667, 0.3984], ["N", 0.1667, 0.6667, 0.384], ["N", 0.3333, 1.0, 0.384], ["N", 0.1667, 0.1667, 0.384], ["N", 0.3333, 0.5, 0.384], ["N", 0.5, 0.8333, 0.384], ["N", 0.5, 0.3333, 0.384], ["N", 0.6667, 0.6667, 0.384], ["N", 0.8333, 1.0, 0.384], ["N", 0.6667, 0.1667, 0.384], ["N", 0.8333, 0.5, 0.384], ["N", 0.0, 0.8333, 0.384], ["N", 1.0, 0.3333, 0.384], ["H", 0.3333, 1.0, 0.361], ["H", 0.1667, 0.1667, 0.361], ["H", 0.3333, 0.5, 0.361], ["H", 0.5, 0.8333, 0.361], ["H", 0.6667, 0.6667, 0.361], ["H", 0.6667, 0.1667, 0.361], ["H", 0.8333, 0.5, 0.361], ["H", 0.0, 0.8333, 0.361], ["H", 1.0, 0.3333, 0.361], ["Ga", 0.0047, 0.4981, 0.0004], ["Ga", 0.1728, 0.8331, 0.0001], ["Ga", 0.0045, 0.9983, 0.0001], ["Ga", 0.1711, 0.3335, 0.9995], ["Ga", 0.3379, 0.664, 0.9988], ["Ga", 0.3402, 0.1657, 1.0], ["Ga", 0.5022, 0.496, 0.9999], ["Ga", 0.6714, 0.8327, 0.0018], ["Ga", 0.5054, 0.9982, 0.0016], ["Ga", 0.6711, 0.3327, 0.9985], ["Ga", 0.8404, 0.6651, 0.0014], ["Ga", 0.8394, 0.1677, 0.9992], ["N", 0.1721, 0.666, 0.0138], ["N", 0.3381, 0.9997, 0.0149], ["N", 0.1719, 0.1663, 0.0136], ["N", 0.3372, 0.4979, 0.0143], ["N", 0.5034, 0.8298, 0.0151], ["N", 0.5048, 0.3319, 0.0144], ["N", 0.6707, 0.6637, 0.0142], ["N", 0.8388, 0.0005, 0.0145], ["N", 0.6728, 0.1675, 0.0138], ["N", 0.8374, 0.4977, 0.0147], ["N", 0.0054, 0.8332, 0.0148], ["N", 0.0053, 0.332, 0.0147], ["Ga", 0.1676, 0.6666, 0.0581], ["Ga", 0.3337, 0.0001, 0.0586], ["Ga", 0.1675, 0.167, 0.058], ["Ga", 0.3337, 0.4998, 0.0582], ["Ga", 0.4998, 0.8324, 0.0587], ["Ga", 0.5008, 0.3332, 0.0583], ["Ga", 0.6669, 0.6659, 0.0585], ["Ga", 0.8343, 0.0007, 0.0585], ["Ga", 0.6679, 0.1674, 0.0581], ["Ga", 0.8335, 0.4992, 0.0585], ["Ga", 0.0009, 0.8336, 0.0586], ["Ga", 0.0007, 0.333, 0.0584], ["N", 0.0, 0.5, 0.073], ["N", 0.1667, 0.8333, 0.073], ["N", 0.0, 0.0, 0.073], ["N", 0.1667, 0.3333, 0.073], ["N", 0.3333, 0.6667, 0.073], ["N", 0.3333, 0.1667, 0.073], ["N", 0.5, 0.5, 0.073], ["N", 0.6667, 0.8333, 0.073], ["N", 0.5, 0.0, 0.073], ["N", 0.6667, 0.3333, 0.073], ["N", 0.8333, 0.6667, 0.073], ["N", 0.8333, 0.1667, 0.073], ["Ga", 0.0, 0.5, 0.1171], ["Ga", 0.1667, 0.8333, 0.1171], ["Ga", 0.0, 0.0, 0.1171], ["Ga", 0.1667, 0.3333, 0.1171], ["Ga", 0.3333, 0.6667, 0.1171], ["Ga", 0.3333, 0.1667, 0.1171], ["Ga", 0.5, 0.5, 0.1171], ["Ga", 0.6667, 0.8333, 0.1171], ["Ga", 0.5, 0.0, 0.1171], ["Ga", 0.6667, 0.3333, 0.1171], ["Ga", 0.8333, 0.6667, 0.1171], ["Ga", 0.8333, 0.1667, 0.1171], ["N", 0.1667, 0.6667, 0.1316], ["N", 0.3333, 1.0, 0.1316], ["N", 0.1667, 0.1667, 0.1316], ["N", 0.3333, 0.5, 0.1316], ["N", 0.5, 0.8333, 0.1316], ["N", 0.5, 0.3333, 0.1316], ["N", 0.6667, 0.6667, 0.1316], ["N", 0.8333, 1.0, 0.1316], ["N", 0.6667, 0.1667, 0.1316], ["N", 0.8333, 0.5, 0.1316], ["N", 0.0, 0.8333, 0.1316], ["N", 1.0, 0.3333, 0.1316], ["Ga", 0.1667, 0.6667, 0.1757], ["Ga", 0.3333, 1.0, 0.1757], ["Ga", 0.1667, 0.1667, 0.1757], ["Ga", 0.3333, 0.5, 0.1757], ["Ga", 0.5, 0.8333, 0.1757], ["Ga", 0.5, 0.3333, 0.1757], ["Ga", 0.6667, 0.6667, 0.1757], ["Ga", 0.8333, 1.0, 0.1757], ["Ga", 0.6667, 0.1667, 0.1757], ["Ga", 0.8333, 0.5, 0.1757], ["Ga", 0.0, 0.8333, 0.1757], ["Ga", 1.0, 0.3333, 0.1757], ["N", 0.0, 0.5, 0.1901], ["N", 0.1667, 0.8333, 0.1901], ["N", 0.0, 0.0, 0.1901], ["N", 0.1667, 0.3333, 0.1901], ["N", 0.3333, 0.6667, 0.1901], ["N", 0.3333, 0.1667, 0.1901], ["N", 0.5, 0.5, 0.1901], ["N", 0.6667, 0.8333, 0.1901], ["N", 0.5, 0.0, 0.1901], ["N", 0.6667, 0.3333, 0.1901], ["N", 0.8333, 0.6667, 0.1901], ["N", 0.8333, 0.1667, 0.1901], ["Ga", 0.0, 0.5, 0.2342], ["Ga", 0.1667, 0.8333, 0.2342], ["Ga", 0.0, 0.0, 0.2342], ["Ga", 0.1667, 0.3333, 0.2342], ["Ga", 0.3333, 0.6667, 0.2342], ["Ga", 0.3333, 0.1667, 0.2342], ["Ga", 0.5, 0.5, 0.2342], ["Ga", 0.6667, 0.8333, 0.2342], ["Ga", 0.5, 0.0, 0.2342], ["Ga", 0.6667, 0.3333, 0.2342], ["Ga", 0.8333, 0.6667, 0.2342], ["Ga", 0.8333, 0.1667, 0.2342], ["N", 0.1667, 0.6667, 0.2487], ["N", 0.3333, 1.0, 0.2487], ["N", 0.1667, 0.1667, 0.2487], ["N", 0.3333, 0.5, 0.2487], ["N", 0.5, 0.8333, 0.2487], ["N", 0.5, 0.3333, 0.2487], ["N", 0.6667, 0.6667, 0.2487], ["N", 0.8333, 1.0, 0.2487], ["N", 0.6667, 0.1667, 0.2487], ["N", 0.8333, 0.5, 0.2487], ["N", 0.0, 0.8333, 0.2487], ["N", 1.0, 0.3333, 0.2487], ["H", 0.3333, 1.0, 0.2717], ["H", 0.1667, 0.1667, 0.2717], ["H", 0.3333, 0.5, 0.2717], ["H", 0.5, 0.8333, 0.2717], ["H", 0.6667, 0.6667, 0.2717], ["H", 0.6667, 0.1667, 0.2717], ["H", 0.8333, 0.5, 0.2717], ["H", 0.0, 0.8333, 0.2717], ["H", 1.0, 0.3333, 0.2717], ["O", 0.832, 0.0096, 0.7229], ["Sc", 0.1519, 0.5087, 0.7008], ["Sc", 0.8348, 0.3795, 0.8331], ["O", 0.1689, 0.8584, 0.6735], ["O", 0.4676, 0.8498, 0.7281], ["O", 0.7817, 0.6146, 0.7777], ["O", 0.6091, 0.0073, 0.8012], ["O", 0.7054, 0.1954, 0.8515], ["O", 0.682, 0.9582, 0.9066], ["O", 0.7924, 0.4778, 0.7295], ["O", 0.1537, 0.3389, 0.6735], ["Sc", 0.4422, 0.8227, 0.8216], ["O", 0.8384, 0.8228, 0.9092], ["Sc", 0.6912, 0.1292, 0.7664], ["O", 0.4959, 0.9775, 0.9608], ["O", 0.1772, 0.4682, 0.9007], ["O", 0.9863, 0.6712, 0.9026], ["O", 0.4776, 0.1498, 0.9025], ["O", 0.6912, 0.5092, 0.9098], ["Sc", 0.3436, 0.4987, 0.929], ["Sc", 0.9989, 0.0595, 0.7584], ["O", 0.2429, 0.7011, 0.8468], ["O", 0.1778, 0.8478, 0.9586], ["O", 0.9838, 0.4791, 0.6747], ["Sc", 0.0187, 0.8256, 0.9335], ["Sc", 0.1679, 0.1437, 0.8179], ["O", 0.2934, 0.471, 0.7298], ["Sc", 0.9966, 0.9854, 0.8751], ["O", 0.9833, 0.9815, 0.7983], ["Sc", 0.6655, 0.4043, 0.7748], ["O", 0.5086, 0.493, 0.9577], ["O", 0.6512, 0.3802, 0.8212], ["O", 0.1357, 0.9867, 0.8473], ["Sc", 0.4876, 0.1731, 0.7018], ["O", 0.6563, 0.1624, 0.7221], ["O", 0.6695, 0.6716, 0.7274], ["Sc", 0.8116, 0.8295, 0.7009], ["Sc", 0.8484, 0.4907, 0.9331], ["O", 0.8632, 0.1674, 0.9579], ["O", 0.1487, 0.1716, 0.7222], ["O", 0.9812, 0.331, 0.7251], ["O", 0.05, 0.7701, 0.7841], ["O", 0.163, 0.6737, 0.726], ["O", 0.6136, 0.8859, 0.8497], ["Sc", 0.6513, 0.5125, 0.7012], ["O", 0.1784, 0.3359, 0.957], ["O", 0.9295, 0.6024, 0.8403], ["O", 0.0294, 0.4242, 0.8449], ["O", 0.525, 0.1707, 0.7756], ["Sc", 0.0101, 0.3464, 0.7715], ["O", 0.0101, 0.9955, 0.9578], ["Sc", 0.3107, 0.8282, 0.6984], ["O", 0.9092, 0.3986, 0.9027], ["Sc", 0.0073, 0.3378, 0.932], ["Sc", 0.0924, 0.5781, 0.8786], ["O", 0.6718, 0.8539, 0.674], ["O", 0.0178, 0.1551, 0.9068], ["O", 0.4884, 0.0024, 0.675], ["Sc", 0.3213, 0.6849, 0.7582], ["O", 0.3507, 0.1658, 0.9577], ["O", 0.4016, 0.8819, 0.906], ["Sc", 0.795, 0.9973, 0.8159], ["Sc", 0.9571, 0.6795, 0.746], ["Sc", 0.5163, 0.3237, 0.9279], ["O", 0.2644, 0.3393, 0.8399], ["Sc", 0.1229, 0.6709, 0.8112], ["O", 0.8157, 0.3325, 0.7863], ["O", 0.3571, 0.6551, 0.9579], ["O", 0.4903, 0.4873, 0.6729], ["O", 0.8185, 0.169, 0.6744], ["O", 0.1668, 0.9983, 0.9075], ["O", 0.1304, 0.546, 0.7807], ["O", 0.1325, 0.2649, 0.7802], ["O", 0.2498, 0.1223, 0.7773], ["O", 0.8483, 0.8152, 0.8527], ["Sc", 0.1851, 0.1699, 0.9336], ["O", 0.343, 0.326, 0.9109], ["Sc", 0.149, 0.9986, 0.6993], ["Sc", 0.6073, 0.6576, 0.7716], ["O", 0.5247, 0.6669, 0.9111], ["Sc", 0.3138, 0.3219, 0.7592], ["Sc", 0.582, 0.0313, 0.8805], ["O", 0.4919, 0.442, 0.785], ["Sc", 0.1076, 0.3152, 0.8647], ["O", 0.4307, 0.9851, 0.8474], ["Sc", 0.3262, 0.0025, 0.7679], ["Sc", 0.8927, 0.7763, 0.8084], ["Sc", 0.6543, 0.7699, 0.8754], ["Sc", 0.6771, 0.6574, 0.9379], ["O", 0.8045, 0.6684, 0.6753], ["O", 0.8664, 0.1252, 0.778], ["O", 0.3239, 0.1716, 0.6747], ["Sc", 0.3155, 0.0512, 0.8692], ["O", 0.2981, 0.6641, 0.674], ["Sc", 0.9811, 0.1704, 0.6968], ["O", 0.9873, 0.8659, 0.7289], ["O", 0.6737, 0.3457, 0.9572], ["O", 0.6128, 0.5822, 0.8566], ["Sc", 0.8217, 0.3438, 0.7011], ["Sc", 0.5471, 0.1583, 0.8222], ["Sc", 0.3554, 0.9918, 0.9353], ["O", 0.9901, 0.0042, 0.6739], ["O", 0.6526, 0.3346, 0.6758], ["Sc", 0.5056, 0.827, 0.9349], ["O", 0.3925, 0.1985, 0.8372], ["O", 0.3123, 0.8292, 0.7883], ["Sc", 0.4789, 0.4126, 0.8329], ["O", 0.9939, 0.478, 0.9594], ["O", 0.7307, 0.8116, 0.7973], ["O", 0.4701, 0.3337, 0.7244], ["O", 0.3171, 0.005, 0.7231], ["O", 0.981, 0.1206, 0.8457], ["Sc", 0.8414, 0.0025, 0.9347], ["Sc", 0.3244, 0.351, 0.6957], ["Sc", 0.6374, 0.9796, 0.7011], ["O", 0.8526, 0.668, 0.9591], ["O", 0.4489, 0.6839, 0.7887], ["O", 0.6832, 0.8332, 0.9598], ["Sc", 0.8159, 0.6306, 0.8731]]}, "definitions": "The barrier for holes is the channel's valence edge less the insulator's, and that for electrons is the insulator's conduction edge less the channel's. By our own rule, the glass's valence edge passes over one filled level for every 20 anions, which in oxides usually puts it 0.2 to 0.7 eV under the highest, and with nitrogen can put it further. Its conduction edge passes over up to as many empty levels that are spread over fewer than ten atoms.", "notes_on_the_results": {"known_limit": "Against 12 measured cases on GaN and SiC, ten of this method's conduction edges were within about 0.8 eV, as often high as low. MgO's was about 3 eV too low, and that of an oxide of Al and Ti 1.5 eV too high. So a change in the barrier for electrons between insulators was no better than predicting none. "}, "run_times": ["r²SCAN and HSE06 on the channel's crystal (4 atoms): 11 s on 16 vCPUs (Intel Xeon).", "melt, quench and vibrations of the glass with PET-MAD, 6 runs (105 atoms): 959 to 2,937 s each on 4 vCPUs (AMD EPYC, Intel Xeon).", "r²SCAN relaxation of the glass in the DFT code, 6 runs (105 atoms): 75 to 466 s each on 16 vCPUs (AMD EPYC, Intel Xeon).", "levels of the glass in the DFT code, once with HSE06 and twice with dielectric-dependent PBE0, 6 runs (105 atoms): 253 to 497 s each on 16 vCPUs (AMD EPYC).", "melt and quench of the insulator on the channel with PET-MAD, 10 runs (287 atoms): 556 to 1,922 s each on 16 vCPUs (AMD EPYC, Intel Xeon).", "r²SCAN relaxation of the stack in the DFT code, 10 runs (377 atoms): 369 to 1,506 s each on 16 vCPUs (AMD EPYC, Intel Xeon)."]}